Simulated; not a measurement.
{"formula": "NiInGaF6", "space_group": "P312", "property": "electric field gradients and quadrupole couplings", "method": {"name": "r²SCAN+U (U = 2.4 eV on Ni)", "program": "our DFT code", "known_error": "In our tests on 74 crystals, none a known magnet or with a U, 83 quadrupole couplings lay typically 10% from the measured ones, but small ones can be far off, and in four salts with nearly degenerate d orbitals Fe's Mössbauer splittings were mostly 1.6 to 3 times too large."}, "notes": ["The gradients are for atoms at rest. Vzz is the tensor's principal value of largest size. A coupling is the size of eQVzz/h, for the isotope's tabulated quadrupole moment Q (Stone, IAEA, INDC(NDS)-0833, 2021).", "Spin–orbit coupling is left out, which can move the gradients at and beside In. In our tests it moved some heavy elements' by next to nothing, and Bi's in Bi₂Se₃ by over half.", "The gradient at Ni is less sure than the known error says. In our repeats of gradients over 0.3 × 10²¹ V/m² that passed our other checks, our DFT code's and VASP's sizes differed by over a quarter at 17 of 48 sites of Ni and 12 of 44 of Ir, against 4% of all others.", "The gradients are those of the magnetic state, whose order, uneven filling of the orbitals or slight distortion can give a site a gradient or an asymmetry that the structure's symmetry forbids. Where it makes a site's atoms differ, the largest is given. An NQR line leaves out the hyperfine field of that order, which would split it.", "The remaining notes are on the crystal's structure and ground state.", "In our tests on five chlorides and bromides, the gap in r²SCAN with a U was up to 1.5 eV too narrow. We have tested no fluoride, whose gap may be several eV too narrow.", "r²SCAN+U can choose the wrong magnetic order, or give one to a crystal that really has none."], "caution": "Some of these results are doubtful; see the notes after them.", "structure": {"cell": {"a": 5.212, "c": 6.013}, "sites": [["Ni", "1a", 0, 0, 0], ["In", "1d", "1/3", "2/3", 0.5], ["Ga", "1e", "2/3", "1/3", 0], ["F", "6l", 0.3492, 0.0475, 0.8231]], "relaxed_in": "r²SCAN+U (U = 2.4 eV on Ni)", "starting_structure": "a calculated one from the Alexandria database"}, "values": {"sites": {"Ni": {"Vzz_1e21_V_per_m2": 0.64, "asymmetry": 0.0, "isotope": "61Ni", "quadrupole_coupling_size_MHz": 2.49, "highest_NQR_line_MHz": 1.25}, "In": {"Vzz_1e21_V_per_m2": -3.04, "asymmetry": 0.0, "isotope": "115In", "quadrupole_coupling_size_MHz": 56.8, "highest_NQR_line_MHz": 9.47}, "Ga": {"Vzz_1e21_V_per_m2": 1.04, "asymmetry": 0.0, "Vzz_axis": "along c", "isotope": "69Ga", "quadrupole_coupling_size_MHz": 4.3, "highest_NQR_line_MHz": 2.15}, "F": {"Vzz_1e21_V_per_m2": -7.86, "asymmetry": 0.84}}}, "ground_state": {"method": "r²SCAN+U", "program": "our DFT code", "energy_above_hull_meV_per_atom": 99, "magnetic_order": "ferromagnetic", "kind_of_order_is_decided_in_this_method": false}, "notes_on_the_results": {"notes": ["By Löwdin's projections, Ga's p orbital along the axis of Vzz holds 0.37 electrons, and the two across it 0.38 each on average. These counts move charge from anions to cations, so they compare only between sites with like neighbours, and to about 0.03 electron. In our tests an imbalance of under 0.2 electron followed the gradient poorly.", "Where the asymmetry is near 1, Vzz's sign and axis say little.", "The remaining notes are on the crystal's structure and ground state.", "The lowest calculated mixture of competing phases rests on the fitted energy of Ni, with which that metal's compounds are usually off by 0.1 eV for each of its atoms, and seldom by over 0.3. Alloys and other metal-rich compounds of Ni are left out in r²SCAN+U, and one of them might lower the mixture.", "The magnetic order is undecided, since the lowest states are too close to rank with confidence.", "The gap depends on the order: in r²SCAN+U and on the same k-points, another state, with opposed spins and no net moment, has a gap that is 0.16 eV wider."]}, "run_times": {"this_property": ["Our DFT code, r²SCAN+U single point with electric field gradients (9 atoms, 288 k-points, spin-polarised): 41 s on 4 vCPUs (AMD EPYC).", "Our DFT code, r²SCAN+U single point (9 atoms, 288 k-points, spin-polarised): 41 s on 4 vCPUs (AMD EPYC).", "Together these used 5.5 vCPU-minutes."]}}